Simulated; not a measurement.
{"formula": "LiAgBr2", "space_group": "P3m1", "property": "spin–orbit splittings at the band edges", "method": {"name": "r²SCAN with spin–orbit coupling", "program": "dft", "known_error": "In our tests on 11 semiconductors with no atom heavier than tellurium, r²SCAN's split-off energies were typically 5% under the measured ones (in Carrier and Wei, arXiv:cond-mat/0403409), while its gaps are usually too narrow, and its spin splittings have had only one test against measurement (Sakano et al., arXiv:1205.3005)."}, "notes": ["The bands, and so the gap, were made self-consistent with spin–orbit coupling, with no atom moved.", "The remaining notes are on the crystal's structure and ground state.", "r²SCAN+rVV10 puts Cu's and Ag's filled d levels too high, so such a compound's gap is typically 1 to 2 eV too narrow, and can close."], "values": {"r²SCAN_gap_without_the_coupling_eV": 2.61, "r²SCAN_gap_with_the_coupling_eV": 2.54, "valence_top_at": "Γ", "conduction_bottom_at": "Γ", "valence_spin_splitting_meV": 0, "valence_spin_splitting_coefficient_α_eV_Å": "under 0.05", "conduction_spin_splitting_meV": 0, "conduction_spin_splitting_coefficient_α_eV_Å": 0.07}, "structure": {"cell": {"a": 4.219, "c": 7.006}, "sites": [["Li", "1a", 0, 0, 0], ["Ag", "1b", "1/3", "2/3", 0.4797], ["Br", "1a", 0, 0, 0.6419], ["Br", "1b", "1/3", "2/3", 0.102]], "relaxed_in": "r²SCAN+rVV10", "starting_structure": "a calculated one from the Open Quantum Materials Database"}, "ground_state": {"method": "r²SCAN+rVV10", "program": "dft", "energy_above_hull_meV_per_atom": 50, "magnetic_order": "none"}, "notes_on_the_results": {"notes": ["Without the coupling, neither edge is a threefold level that lies clear of the other bands, so no split-off energy is given.", "Spins at the valence edge: the band's two branches lie within 1 meV of each other. Near Γ they have no splitting that is linear in k, or one with a coefficient under 0.05 eV Å. The fit gives about 0.032, which is too small to be resolved here.", "Spins at the conduction edge: the band's two branches lie within 1 meV of each other. Near Γ they part by 2αk, with a linear coefficient α of 0.07 eV Å across [0 0 1] and next to nothing along it. The spins circle round the point at right angles to k, in Rashba's pattern. Their component along any one axis makes up at most 50% of their squared length, with each direction of k weighted by its splitting squared. Rashba's pattern makes up 100% of the spins' squared length, with the same weights."]}, "run_times": {"this_property": ["r²SCAN single point, 2 runs (4 atoms): 7 s (144 k-points) and 10 s (450 k-points) on 4 vCPUs (Intel Xeon).", "r²SCAN single point with band energies, 2 runs (4 atoms, 144 k-points): 7 s (bands at 3 k-points) and 11 s (bands at 69 k-points) on 4 vCPUs (Intel Xeon).", "r²SCAN+SOC single point with band energies (4 atoms, 144 k-points, with a search for the band edges over many further k-points): 15 s on 16 vCPUs (Intel Xeon).", "Together these used 6.3 vCPU-minutes."]}}